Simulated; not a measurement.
{"series": "Ions by the loss of X from Ir(CO)2X, in the gas", "what_changes": "the ligand X", "about": "These values are gathered from the members' own records, and the series may have further members that aren't given here. A pair of members is compared in the methods that have both. The methods disagree on it if two put it in opposite orders, each by more than any stated margin, and it's otherwise too close to tell if one is within that margin. Signs are counted likewise. A percentage is null where the mean size is within the margin. Agreement between methods doesn't show that they're right.", "quantities": [{"quantity": "the threshold at 0 K of dissociative attachment, with the electron on what is lost, in eV", "methods_and_checks": ["A threshold is the least energy that an electron has to bring for the parts at rest, with no barrier or resonance calculated, and a negative one means that the step gives out energy. Single points in PySCF, in a triple-zeta basis with diffuse functions (quadruple zeta for CCSD(T)), on ωB97X-D3(BJ) structures, with a shared spin–orbit shift and, unless the value is vertical, zero-point energy. A member may never have been made. Each ion has the lowest form that any start reached. Other isomers weren't searched for, and may lie lower. Thresholds of attachment aren't checked against measurements."], "members": [{"member": "e⁻ + IrCp(CO)2 → Ir(CO)2 + Cp⁻ (X = Cp)", "ωB97M-V": 2.23, "PBE0-D3(BJ)": 2.4, "r²SCAN-D4": 2.39, "B2GP-PLYP-D3(BJ)": 2.55}, {"member": "e⁻ + Ir(MeCp)(CO)2 → Ir(CO)2 + MeCp⁻ (X = MeCp, methylcyclopentadienyl)", "ωB97M-V": 2.39, "PBE0-D3(BJ)": 2.55, "r²SCAN-D4": 2.53, "B2GP-PLYP-D3(BJ)": 2.74}, {"member": "e⁻ + Ir(EtCp)(CO)2 → Ir(CO)2 + EtCp⁻ (X = EtCp, ethylcyclopentadienyl)", "ωB97M-V": 2.38, "PBE0-D3(BJ)": 2.54, "r²SCAN-D4": 2.51, "B2GP-PLYP-D3(BJ)": 2.72}, {"member": "e⁻ + Ir(C5Me5)(CO)2 → Ir(CO)2 + C5Me5⁻ (X = C5Me5, pentamethylcyclopentadienyl)", "ωB97M-V": 2.8, "PBE0-D3(BJ)": 2.95, "r²SCAN-D4": 2.92, "B2GP-PLYP-D3(BJ)": 3.26}, {"member": "e⁻ + Ir(allyl)(CO)2 → Ir(CO)2 + allyl⁻ (X = allyl, allyl)", "ωB97M-V": 2.87, "PBE0-D3(BJ)": 3.05, "r²SCAN-D4": 3.07, "B2GP-PLYP-D3(BJ)": 3.2, "CCSD(T)": 3.05}, {"member": "e⁻ + IrH(CO)2 → Ir(CO)2 + H⁻ (X = H)", "note": "The spin–orbit shift, which is only rough for a transition metal's ions, is 0.30 eV for this value.", "ωB97M-V": 1.9, "PBE0-D3(BJ)": 2.18, "r²SCAN-D4": 2.23, "B2GP-PLYP-D3(BJ)": 2.25, "CCSD(T)": 2.12}, {"member": "e⁻ + IrMe(CO)2 → Ir(CO)2 + CH3⁻ (X = Me)", "ωB97M-V": 2.19, "PBE0-D3(BJ)": 2.46, "r²SCAN-D4": 2.5, "B2GP-PLYP-D3(BJ)": 2.44, "CCSD(T)": 2.31}, {"member": "e⁻ + Ir(SiH3)(CO)2 → Ir(CO)2 + SiH3⁻ (X = SiH3, silyl)", "ωB97M-V": 1.25, "PBE0-D3(BJ)": 1.49, "r²SCAN-D4": 1.59, "B2GP-PLYP-D3(BJ)": 1.78, "CCSD(T)": 1.54}, {"member": "e⁻ + IrF(CO)2 → Ir(CO)2 + F⁻ (X = F)", "ωB97M-V": 1.2, "PBE0-D3(BJ)": 1.46, "r²SCAN-D4": 1.7, "B2GP-PLYP-D3(BJ)": 1.38, "CCSD(T)": 1.38}, {"member": "e⁻ + IrCl(CO)2 → Ir(CO)2 + Cl⁻ (X = Cl)", "ωB97M-V": 0.19, "PBE0-D3(BJ)": 0.48, "r²SCAN-D4": 0.61, "B2GP-PLYP-D3(BJ)": 0.47, "CCSD(T)": 0.41}, {"member": "e⁻ + IrBr(CO)2 → Ir(CO)2 + Br⁻ (X = Br)", "ωB97M-V": -0.06, "PBE0-D3(BJ)": 0.22, "r²SCAN-D4": 0.34, "B2GP-PLYP-D3(BJ)": 0.26, "CCSD(T)": 0.15}, {"member": "e⁻ + IrI(CO)2 → Ir(CO)2 + I⁻ (X = I)", "ωB97M-V": -0.37, "PBE0-D3(BJ)": -0.06, "r²SCAN-D4": 0.03, "B2GP-PLYP-D3(BJ)": 0.04, "CCSD(T)": -0.12}, {"member": "e⁻ + Ir(acac)(CO)2 → Ir(CO)2 + acac⁻ (X = acac, acetylacetonato)", "ωB97M-V": 1.65, "PBE0-D3(BJ)": 1.83, "r²SCAN-D4": 1.99, "B2GP-PLYP-D3(BJ)": 1.97}, {"member": "e⁻ + Ir(hfac)(CO)2 → Ir(CO)2 + hfac⁻ (X = hfac, hexafluoroacetylacetonato)", "ωB97M-V": 0.53, "PBE0-D3(BJ)": 0.71, "r²SCAN-D4": 0.84, "B2GP-PLYP-D3(BJ)": 0.82}, {"member": "e⁻ + Ir(thd)(CO)2 → Ir(CO)2 + thd⁻ (X = thd, 2,2,6,6-tetramethyl-3,5-heptanedionato)", "ωB97M-V": 1.67, "PBE0-D3(BJ)": 1.87, "r²SCAN-D4": 1.99, "B2GP-PLYP-D3(BJ)": 2.03}, {"member": "e⁻ + Ir(Me-amd)(CO)2 → Ir(CO)2 + Me-amd⁻ (X = Me-amd, N,N'-dimethylacetamidinato)", "ωB97M-V": 2.49, "PBE0-D3(BJ)": 2.76, "r²SCAN-D4": 2.78, "B2GP-PLYP-D3(BJ)": 2.9}, {"member": "e⁻ + Ir(iPr-amd)(CO)2 → Ir(CO)2 + iPr-amd⁻ (X = iPr-amd, N,N'-diisopropylacetamidinato)", "ωB97M-V": 2.46, "PBE0-D3(BJ)": 2.72, "r²SCAN-D4": 2.73, "B2GP-PLYP-D3(BJ)": 2.9}], "agreement": {"margin": 0.05, "all methods": {"on_each_member's_sign": {"agree": 15, "disagree": 1, "too_close_to_tell": 1}, "on_each_pair's_order": {"agree": 128, "disagree": 3, "too_close_to_tell": 5}}, "PBE0-D3(BJ) against ωB97M-V": {"on_each_member's_sign": {"agree": 16, "disagree": 1}, "on_each_pair's_order": {"agree": 131, "disagree": 0, "too_close_to_tell": 5}, "mean_difference": 0.226, "mean_absolute_difference_as_percent_of_the_mean_size": 13.4, "mean_absolute_difference_in_changes_between_members_as_percent_of_their_mean_size": 5.4}, "r²SCAN-D4 against ωB97M-V": {"on_each_member's_sign": {"agree": 15, "disagree": 1, "too_close_to_tell": 1}, "on_each_pair's_order": {"agree": 129, "disagree": 0, "too_close_to_tell": 7}, "mean_difference": 0.293, "mean_absolute_difference_as_percent_of_the_mean_size": 17.4, "mean_absolute_difference_in_changes_between_members_as_percent_of_their_mean_size": 11.0}, "B2GP-PLYP-D3(BJ) against ωB97M-V": {"on_each_member's_sign": {"agree": 15, "disagree": 1, "too_close_to_tell": 1}, "on_each_pair's_order": {"agree": 130, "disagree": 1, "too_close_to_tell": 5}, "mean_difference": 0.349, "mean_absolute_difference_as_percent_of_the_mean_size": 20.7, "mean_absolute_difference_in_changes_between_members_as_percent_of_their_mean_size": 8.1}, "CCSD(T) against ωB97M-V": {"on_each_member's_sign": {"agree": 7, "disagree": 1}, "on_each_pair's_order": {"agree": 27, "disagree": 0, "too_close_to_tell": 1}, "mean_difference": 0.209, "mean_absolute_difference_as_percent_of_the_mean_size": 16.7, "mean_absolute_difference_in_changes_between_members_as_percent_of_their_mean_size": 4.3}}}, {"quantity": "the threshold at 0 K of dissociative ionisation, in eV", "methods_and_checks": ["A threshold is the least energy that an electron has to bring for the parts at rest, with no barrier or resonance calculated, and a negative one means that the step gives out energy. Single points in PySCF, in a triple-zeta basis with diffuse functions (quadruple zeta for CCSD(T)), on ωB97X-D3(BJ) structures, with a shared spin–orbit shift and, unless the value is vertical, zero-point energy. A member may never have been made. Each ion has the lowest form that any start reached. Other isomers weren't searched for, and may lie lower. The check that follows covers only the members that are marked as within it. On 16 measured thresholds of dissociative ionisation (of halomethanes, three hydrides and three carbonyls), ωB97M-V is off by a mean of 0.25 eV (2.1%), which passes the limit of 3% that was set beforehand, as do its trends."], "members": [{"member": "e⁻ + IrCp(CO)2 → Ir(CO)2⁺ + Cp + 2 e⁻ (X = Cp)", "note": "The triplet of Ir(CO)2⁺ lies too close to its singlet to be sure of its spin.", "ωB97M-V": 12.5, "PBE0-D3(BJ)": 12.58, "r²SCAN-D4": 12.59, "B2GP-PLYP-D3(BJ)": 12.91}, {"member": "e⁻ + Ir(MeCp)(CO)2 → Ir(CO)2⁺ + MeCp + 2 e⁻ (X = MeCp, methylcyclopentadienyl)", "note": "The triplet of Ir(CO)2⁺ lies too close to its singlet to be sure of its spin.", "ωB97M-V": 12.48, "PBE0-D3(BJ)": 12.55, "r²SCAN-D4": 12.55, "B2GP-PLYP-D3(BJ)": 12.92}, {"member": "e⁻ + Ir(EtCp)(CO)2 → Ir(CO)2⁺ + EtCp + 2 e⁻ (X = EtCp, ethylcyclopentadienyl)", "note": "The triplet of Ir(CO)2⁺ lies too close to its singlet to be sure of its spin.", "ωB97M-V": 12.53, "PBE0-D3(BJ)": 12.6, "r²SCAN-D4": 12.59, "B2GP-PLYP-D3(BJ)": 12.97}, {"member": "e⁻ + Ir(C5Me5)(CO)2 → Ir(CO)2⁺ + C5Me5 + 2 e⁻ (X = C5Me5, pentamethylcyclopentadienyl)", "note": "The triplet of Ir(CO)2⁺ lies too close to its singlet to be sure of its spin.", "ωB97M-V": 12.55, "PBE0-D3(BJ)": 12.6, "r²SCAN-D4": 12.58, "B2GP-PLYP-D3(BJ)": 13.1}, {"member": "e⁻ + Ir(allyl)(CO)2 → Ir(CO)2⁺ + allyl + 2 e⁻ (X = allyl, allyl)", "note": "The triplet of Ir(CO)2⁺ lies too close to its singlet to be sure of its spin.", "ωB97M-V": 11.83, "PBE0-D3(BJ)": 11.91, "r²SCAN-D4": 11.92, "B2GP-PLYP-D3(BJ)": 12.19, "CCSD(T)": 11.97}, {"member": "e⁻ + IrH(CO)2 → Ir(CO)2⁺ + H + 2 e⁻ (X = H)", "note": "The triplet of Ir(CO)2⁺ lies too close to its singlet to be sure of its spin.", "ωB97M-V": 11.14, "PBE0-D3(BJ)": 11.21, "r²SCAN-D4": 11.41, "B2GP-PLYP-D3(BJ)": 11.29, "CCSD(T)": 11.28}, {"member": "e⁻ + IrMe(CO)2 → Ir(CO)2⁺ + CH3 + 2 e⁻ (X = Me)", "note": "The triplet of Ir(CO)2⁺ lies too close to its singlet to be sure of its spin.", "ωB97M-V": 10.73, "PBE0-D3(BJ)": 10.84, "r²SCAN-D4": 10.88, "B2GP-PLYP-D3(BJ)": 10.91, "CCSD(T)": 10.8}, {"member": "e⁻ + Ir(SiH3)(CO)2 → Ir(CO)2⁺ + SiH3 + 2 e⁻ (X = SiH3, silyl)", "note": "The triplet of Ir(CO)2⁺ lies too close to its singlet to be sure of its spin.", "ωB97M-V": 11.18, "PBE0-D3(BJ)": 11.26, "r²SCAN-D4": 11.37, "B2GP-PLYP-D3(BJ)": 11.55, "CCSD(T)": 11.35}, {"member": "e⁻ + IrF(CO)2 → Ir(CO)2⁺ + F + 2 e⁻ (X = F)", "note": "The triplet of Ir(CO)2⁺ lies too close to its singlet to be sure of its spin.", "ωB97M-V": 13.02, "PBE0-D3(BJ)": 13.13, "r²SCAN-D4": 13.5, "B2GP-PLYP-D3(BJ)": 13.26, "CCSD(T)": 13.17}, {"member": "e⁻ + IrCl(CO)2 → Ir(CO)2⁺ + Cl + 2 e⁻ (X = Cl)", "note": "The triplet of Ir(CO)2⁺ lies too close to its singlet to be sure of its spin.", "ωB97M-V": 12.26, "PBE0-D3(BJ)": 12.45, "r²SCAN-D4": 12.69, "B2GP-PLYP-D3(BJ)": 12.51, "CCSD(T)": 12.37}, {"member": "e⁻ + IrBr(CO)2 → Ir(CO)2⁺ + Br + 2 e⁻ (X = Br)", "note": "The triplet of Ir(CO)2⁺ lies too close to its singlet to be sure of its spin.", "ωB97M-V": 11.65, "PBE0-D3(BJ)": 11.94, "r²SCAN-D4": 12.17, "B2GP-PLYP-D3(BJ)": 12.02, "CCSD(T)": 11.85}, {"member": "e⁻ + IrI(CO)2 → Ir(CO)2⁺ + I + 2 e⁻ (X = I)", "note": "The triplet of Ir(CO)2⁺ lies too close to its singlet to be sure of its spin.", "ωB97M-V": 11.04, "PBE0-D3(BJ)": 11.36, "r²SCAN-D4": 11.54, "B2GP-PLYP-D3(BJ)": 11.47, "CCSD(T)": 11.26}, {"member": "e⁻ + Ir(acac)(CO)2 → Ir(CO)2⁺ + acac + 2 e⁻ (X = acac, acetylacetonato)", "note": "The triplet of Ir(CO)2⁺ lies too close to its singlet to be sure of its spin.", "ωB97M-V": 12.84, "PBE0-D3(BJ)": 12.97, "r²SCAN-D4": 13.2, "B2GP-PLYP-D3(BJ)": 13.3}, {"member": "e⁻ + Ir(hfac)(CO)2 → Ir(CO)2⁺ + hfac + 2 e⁻ (X = hfac, hexafluoroacetylacetonato)", "note": "The triplet of Ir(CO)2⁺ lies too close to its singlet to be sure of its spin.", "ωB97M-V": 13.02, "PBE0-D3(BJ)": 13.15, "r²SCAN-D4": 13.37, "B2GP-PLYP-D3(BJ)": 13.51}, {"member": "e⁻ + Ir(thd)(CO)2 → Ir(CO)2⁺ + thd + 2 e⁻ (X = thd, 2,2,6,6-tetramethyl-3,5-heptanedionato)", "note": "The triplet of Ir(CO)2⁺ lies too close to its singlet to be sure of its spin.", "ωB97M-V": 12.97, "PBE0-D3(BJ)": 13.1, "r²SCAN-D4": 13.31, "B2GP-PLYP-D3(BJ)": 13.44}, {"member": "e⁻ + Ir(Me-amd)(CO)2 → Ir(CO)2⁺ + Me-amd + 2 e⁻ (X = Me-amd, N,N'-dimethylacetamidinato)", "note": "The triplet of Ir(CO)2⁺ lies too close to its singlet to be sure of its spin.", "ωB97M-V": 12.66, "PBE0-D3(BJ)": 12.78, "r²SCAN-D4": 12.86, "B2GP-PLYP-D3(BJ)": 13.2}, {"member": "e⁻ + Ir(iPr-amd)(CO)2 → Ir(CO)2⁺ + iPr-amd + 2 e⁻ (X = iPr-amd, N,N'-diisopropylacetamidinato)", "note": "The triplet of Ir(CO)2⁺ lies too close to its singlet to be sure of its spin.", "ωB97M-V": 12.84, "PBE0-D3(BJ)": 12.96, "r²SCAN-D4": 13.03, "B2GP-PLYP-D3(BJ)": 13.41}], "agreement": {"margin": 0.05, "all methods": {"on_each_member's_sign": {"agree": 17, "disagree": 0}, "on_each_pair's_order": {"agree": 115, "disagree": 11, "too_close_to_tell": 10}}, "PBE0-D3(BJ) against ωB97M-V": {"on_each_member's_sign": {"agree": 17, "disagree": 0}, "on_each_pair's_order": {"agree": 122, "disagree": 2, "too_close_to_tell": 12}, "mean_difference": 0.126, "mean_absolute_difference_as_percent_of_the_mean_size": 1.0, "mean_absolute_difference_in_changes_between_members_as_percent_of_their_mean_size": 8.7}, "r²SCAN-D4 against ωB97M-V": {"on_each_member's_sign": {"agree": 17, "disagree": 0}, "on_each_pair's_order": {"agree": 118, "disagree": 7, "too_close_to_tell": 11}, "mean_difference": 0.254, "mean_absolute_difference_as_percent_of_the_mean_size": 2.1, "mean_absolute_difference_in_changes_between_members_as_percent_of_their_mean_size": 22.3}, "B2GP-PLYP-D3(BJ) against ωB97M-V": {"on_each_member's_sign": {"agree": 17, "disagree": 0}, "on_each_pair's_order": {"agree": 122, "disagree": 2, "too_close_to_tell": 12}, "mean_difference": 0.395, "mean_absolute_difference_as_percent_of_the_mean_size": 3.2, "mean_absolute_difference_in_changes_between_members_as_percent_of_their_mean_size": 16.6}, "CCSD(T) against ωB97M-V": {"on_each_member's_sign": {"agree": 8, "disagree": 0}, "on_each_pair's_order": {"agree": 26, "disagree": 0, "too_close_to_tell": 2}, "mean_difference": 0.15, "mean_absolute_difference_as_percent_of_the_mean_size": 1.3, "mean_absolute_difference_in_changes_between_members_as_percent_of_their_mean_size": 6.5}}}, {"quantity": "the threshold at 0 K of dissociative attachment, with the electron on what remains, in eV", "methods_and_checks": ["A threshold is the least energy that an electron has to bring for the parts at rest, with no barrier or resonance calculated, and a negative one means that the step gives out energy. Single points in PySCF, in a triple-zeta basis with diffuse functions (quadruple zeta for CCSD(T)), on ωB97X-D3(BJ) structures, with a shared spin–orbit shift and, unless the value is vertical, zero-point energy. A member may never have been made. Each ion has the lowest form that any start reached. Other isomers weren't searched for, and may lie lower. Thresholds of attachment aren't checked against measurements."], "members": [{"member": "e⁻ + IrCp(CO)2 → Ir(CO)2⁻ + Cp (X = Cp)", "note": "ωB97M-V lies 0.30 eV outside the other functionals' range for this value, so the main value is unsure. In smaller compounds of transition metals where it did so, CCSD(T) usually lay towards the others.", "ωB97M-V": 2.39, "PBE0-D3(BJ)": 2.09, "r²SCAN-D4": 1.82, "B2GP-PLYP-D3(BJ)": 2.02}, {"member": "e⁻ + Ir(MeCp)(CO)2 → Ir(CO)2⁻ + MeCp (X = MeCp, methylcyclopentadienyl)", "note": "ωB97M-V lies 0.32 eV outside the other functionals' range for this value, so the main value is unsure. In smaller compounds of transition metals where it did so, CCSD(T) usually lay towards the others.", "ωB97M-V": 2.37, "PBE0-D3(BJ)": 2.06, "r²SCAN-D4": 1.78, "B2GP-PLYP-D3(BJ)": 2.02}, {"member": "e⁻ + Ir(EtCp)(CO)2 → Ir(CO)2⁻ + EtCp (X = EtCp, ethylcyclopentadienyl)", "note": "ωB97M-V lies 0.31 eV outside the other functionals' range for this value, so the main value is unsure. In smaller compounds of transition metals where it did so, CCSD(T) usually lay towards the others.", "ωB97M-V": 2.42, "PBE0-D3(BJ)": 2.11, "r²SCAN-D4": 1.82, "B2GP-PLYP-D3(BJ)": 2.08}, {"member": "e⁻ + Ir(C5Me5)(CO)2 → Ir(CO)2⁻ + C5Me5 (X = C5Me5, pentamethylcyclopentadienyl)", "ωB97M-V": 2.44, "PBE0-D3(BJ)": 2.1, "r²SCAN-D4": 1.82, "B2GP-PLYP-D3(BJ)": 2.21}, {"member": "e⁻ + Ir(allyl)(CO)2 → Ir(CO)2⁻ + allyl (X = allyl, allyl)", "note": "ωB97M-V is 0.35 eV from CCSD(T) for this value, so the main value is unsure.", "ωB97M-V": 1.73, "PBE0-D3(BJ)": 1.42, "r²SCAN-D4": 1.15, "B2GP-PLYP-D3(BJ)": 1.29, "CCSD(T)": 1.38}, {"member": "e⁻ + IrH(CO)2 → Ir(CO)2⁻ + H (X = H)", "ωB97M-V": 1.04, "PBE0-D3(BJ)": 0.72, "r²SCAN-D4": 0.65, "B2GP-PLYP-D3(BJ)": 0.39, "CCSD(T)": 0.69}, {"member": "e⁻ + IrMe(CO)2 → Ir(CO)2⁻ + CH3 (X = Me)", "note": "ωB97M-V is 0.41 eV from CCSD(T) for this value, so the main value is unsure.", "ωB97M-V": 0.62, "PBE0-D3(BJ)": 0.35, "r²SCAN-D4": 0.12, "B2GP-PLYP-D3(BJ)": 0.02, "CCSD(T)": 0.21}, {"member": "e⁻ + Ir(SiH3)(CO)2 → Ir(CO)2⁻ + SiH3 (X = SiH3, silyl)", "ωB97M-V": 1.08, "PBE0-D3(BJ)": 0.77, "r²SCAN-D4": 0.61, "B2GP-PLYP-D3(BJ)": 0.65, "CCSD(T)": 0.76}, {"member": "e⁻ + IrF(CO)2 → Ir(CO)2⁻ + F (X = F)", "ωB97M-V": 2.91, "PBE0-D3(BJ)": 2.64, "r²SCAN-D4": 2.73, "B2GP-PLYP-D3(BJ)": 2.36, "CCSD(T)": 2.58}, {"member": "e⁻ + IrCl(CO)2 → Ir(CO)2⁻ + Cl (X = Cl)", "note": "ωB97M-V is 0.38 eV from CCSD(T) for this value, so the main value is unsure.", "ωB97M-V": 2.16, "PBE0-D3(BJ)": 1.96, "r²SCAN-D4": 1.93, "B2GP-PLYP-D3(BJ)": 1.61, "CCSD(T)": 1.78}, {"member": "e⁻ + IrBr(CO)2 → Ir(CO)2⁻ + Br (X = Br)", "ωB97M-V": 1.54, "PBE0-D3(BJ)": 1.45, "r²SCAN-D4": 1.41, "B2GP-PLYP-D3(BJ)": 1.12, "CCSD(T)": 1.26}, {"member": "e⁻ + IrI(CO)2 → Ir(CO)2⁻ + I (X = I)", "ωB97M-V": 0.93, "PBE0-D3(BJ)": 0.87, "r²SCAN-D4": 0.78, "B2GP-PLYP-D3(BJ)": 0.58, "CCSD(T)": 0.67}, {"member": "e⁻ + Ir(acac)(CO)2 → Ir(CO)2⁻ + acac (X = acac, acetylacetonato)", "ωB97M-V": 2.74, "PBE0-D3(BJ)": 2.48, "r²SCAN-D4": 2.44, "B2GP-PLYP-D3(BJ)": 2.41}, {"member": "e⁻ + Ir(hfac)(CO)2 → Ir(CO)2⁻ + hfac (X = hfac, hexafluoroacetylacetonato)", "ωB97M-V": 2.91, "PBE0-D3(BJ)": 2.65, "r²SCAN-D4": 2.6, "B2GP-PLYP-D3(BJ)": 2.62}, {"member": "e⁻ + Ir(thd)(CO)2 → Ir(CO)2⁻ + thd (X = thd, 2,2,6,6-tetramethyl-3,5-heptanedionato)", "ωB97M-V": 2.87, "PBE0-D3(BJ)": 2.6, "r²SCAN-D4": 2.54, "B2GP-PLYP-D3(BJ)": 2.55}, {"member": "e⁻ + Ir(Me-amd)(CO)2 → Ir(CO)2⁻ + Me-amd (X = Me-amd, N,N'-dimethylacetamidinato)", "ωB97M-V": 2.55, "PBE0-D3(BJ)": 2.29, "r²SCAN-D4": 2.09, "B2GP-PLYP-D3(BJ)": 2.3}, {"member": "e⁻ + Ir(iPr-amd)(CO)2 → Ir(CO)2⁻ + iPr-amd (X = iPr-amd, N,N'-diisopropylacetamidinato)", "ωB97M-V": 2.74, "PBE0-D3(BJ)": 2.46, "r²SCAN-D4": 2.27, "B2GP-PLYP-D3(BJ)": 2.52}], "agreement": {"margin": 0.05, "all methods": {"on_each_member's_sign": {"agree": 16, "disagree": 0, "too_close_to_tell": 1}, "on_each_pair's_order": {"agree": 115, "disagree": 11, "too_close_to_tell": 10}}, "PBE0-D3(BJ) against ωB97M-V": {"on_each_member's_sign": {"agree": 17, "disagree": 0}, "on_each_pair's_order": {"agree": 122, "disagree": 2, "too_close_to_tell": 12}, "mean_difference": -0.26, "mean_absolute_difference_as_percent_of_the_mean_size": 12.5, "mean_absolute_difference_in_changes_between_members_as_percent_of_their_mean_size": 8.7}, "r²SCAN-D4 against ωB97M-V": {"on_each_member's_sign": {"agree": 17, "disagree": 0}, "on_each_pair's_order": {"agree": 118, "disagree": 7, "too_close_to_tell": 11}, "mean_difference": -0.405, "mean_absolute_difference_as_percent_of_the_mean_size": 19.4, "mean_absolute_difference_in_changes_between_members_as_percent_of_their_mean_size": 22.4}, "B2GP-PLYP-D3(BJ) against ωB97M-V": {"on_each_member's_sign": {"agree": 16, "disagree": 0, "too_close_to_tell": 1}, "on_each_pair's_order": {"agree": 122, "disagree": 2, "too_close_to_tell": 12}, "mean_difference": -0.394, "mean_absolute_difference_as_percent_of_the_mean_size": 18.9, "mean_absolute_difference_in_changes_between_members_as_percent_of_their_mean_size": 17.0}, "CCSD(T) against ωB97M-V": {"on_each_member's_sign": {"agree": 8, "disagree": 0}, "on_each_pair's_order": {"agree": 26, "disagree": 0, "too_close_to_tell": 2}, "mean_difference": -0.335, "mean_absolute_difference_as_percent_of_the_mean_size": 22.3, "mean_absolute_difference_in_changes_between_members_as_percent_of_their_mean_size": 6.7}}}]}